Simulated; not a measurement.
{"formula": "Bi2S6O21", "space_group": "P-1", "property": "point defect", "of": {"defect": "O vacancy", "site": ["O", "2i", 0.2256, 0.703, 0.0254]}, "method": {"name": "DD-RSH-CAM supercell at one k-point, with the atoms relaxed from where r²SCAN left them after a search in PBEsol, and corrected for its size, with r²SCAN's changes of energy in a larger supercell of 232 atoms", "program": "VASP 6.6.1, with our DFT code for the band gap and the permittivities, and pydefect 0.10.1 for the correction", "known_error": "Seven anion vacancies' levels were 0.2 eV from measured ones on average; those tests had no larger supercell and no relaxation in the hybrid."}, "notes": ["Only the nearest neighbours are listed, so longer bonds may be left out. An element's sites are numbered in the order in which the structure lists them.", "The remaining notes are on the crystal's structure and ground state.", "With spin–orbit coupling a gap in r²SCAN is usually too narrow, so it needn't be nearer the real one than the gap without."], "caution": "The crystal's structure or ground state is in some doubt; see the notes after the results.", "structure": {"cell": {"a": 6.623, "b": 10.239, "c": 11.66, "alpha": 90.78, "beta": 96.42, "gamma": 94.46}, "sites": [["Bi", "2i", 0.0821, 0.0927, 0.2639], ["Bi", "2i", 0.3326, 0.4138, 0.7196], ["S", "2i", 0.0812, 0.8112, 0.4512], ["S", "2i", 0.1413, 0.445, 0.2375], ["S", "2i", 0.172, 0.1672, 0.9297], ["S", "2i", 0.2023, 0.6686, 0.9063], ["S", "2i", 0.4268, 0.0694, 0.7733], ["S", "2i", 0.4586, 0.7022, 0.5398], ["O", "2i", 0.0028, 0.9106, 0.1304], ["O", "2i", 0.0054, 0.5087, 0.6904], ["O", "2i", 0.0236, 0.422, 0.1108], ["O", "2i", 0.0314, 0.8035, 0.569], ["O", "2i", 0.0747, 0.2476, 0.6344], ["O", "2i", 0.16, 0.9409, 0.42], ["O", "2i", 0.1761, 0.7761, 0.8259], ["O", "2i", 0.1834, 0.1666, 0.0529], ["O", "2i", 0.206, 0.2969, 0.8826], ["O", "2i", 0.2148, 0.3203, 0.2734], ["O", "2i", 0.2256, 0.703, 0.0254], ["O", "2i", 0.2433, 0.0081, 0.707], ["O", "2i", 0.2609, 0.7162, 0.442], ["O", "2i", 0.306, 0.5423, 0.2217], ["O", "2i", 0.3455, 0.5789, 0.8708], ["O", "2i", 0.3702, 0.0881, 0.9049], ["O", "2i", 0.3736, 0.6258, 0.6294], ["O", "2i", 0.4087, 0.0141, 0.2096], ["O", "2i", 0.4178, 0.3733, 0.5282], ["O", "2i", 0.4577, 0.1683, 0.426], ["O", "2i", 0.4846, 0.1992, 0.7338]], "relaxed_in": "r²SCAN", "starting_structure": "a calculated one from the Materials Project"}, "values": {"host_band_gap_eV": 8.4, "stable_charges": [2, 0, -1, -2], "further_charges_may_be_stable": true, "transition_levels": [{"charges": "+2/0", "above_valence_band_eV": 3.15, "below_conduction_band_eV": 5.25}, {"charges": "0/-1", "above_valence_band_eV": 5.68, "below_conduction_band_eV": 2.72}, {"charges": "-1/-2", "above_valence_band_eV": 6.72, "below_conduction_band_eV": 1.69}]}, "ground_state": {"method": "r²SCAN", "program": "our DFT code", "energy_above_hull_meV_per_atom": 0, "magnetic_order": "none"}, "notes_on_the_results": {"notes": ["Charges from +2 to −2 were calculated, in a supercell of 116 atoms whose images lie 11.8 Å apart. There, at one mean-value k-point, away from Γ, VASP relaxed about 50 defect structures with PBEsol, and then, with r²SCAN, the best at each charge that the defect held. A relaxation stops, often at its first step in the second functional, once it is predicted to gain under 4 meV more in the first or 8 meV in the second, and that gain is counted. One that runs out of steps may have up to 50 meV left. The size correction (after Kumagai and Oba) uses a static permittivity of 9.9 to 17.2 by axis. Each of three sites of O had its own search through the charges. The numbers here are for the site O11, on which the defect costs least in r²SCAN, to within 0.1 eV, in mid-gap. Of the 21 sites that O has, only three were calculated.", "VASP then relaxed the perfect cell and six of the defect's structures in DD-RSH-CAM, on the same lattice. The perfect cell's atoms moved by up to 0.17 Å, which gained 4.97 eV, and the defect's structures were given the same moves beforehand. The valence-band top is the perfect cell's highest level, moved by r²SCAN's step from its k-point to the true top. The gap of 8.40 eV is DD-RSH-CAM's by our DFT code on r²SCAN's structure, plus the 0.22 eV by which relaxing widened it at the cell's k-point. These values leave out spin–orbit coupling, which narrows the ground state's gap by 1.14 eV. DD-RSH-CAM's share of exact exchange falls from 100% at short range to 34% at long range, which is the inverse of the crystal's electronic permittivity, and is half way between at 0.4 Å.", "With r²SCAN, VASP also relaxed the states that are stable or nearly so in a larger supercell, of 232 atoms whose images lie 15.4 Å apart, and corrected them likewise. That changed their energies by −0.13 eV at +2, +0.01 eV at +1, 0.00 eV at 0, +0.01 eV at −1 and +0.10 eV at −2. DD-RSH-CAM wasn't run in that cell, and its energies at those charges are given the same changes.", "As the Fermi level rises through the gap, the defect's charge goes from +2 to 0, then −1, then −2. (+2/0) lies 3.15 eV above the valence-band top and 5.25 eV below the conduction-band bottom. It takes more than one electron at once (negative U), and there the charge +1 lies 0.27 eV higher. (0/−1) lies 5.68 eV above the valence-band top and 2.72 eV below the conduction-band bottom. (−1/−2) lies 6.72 eV above the valence-band top and 1.69 eV below the conduction-band bottom.", "Counting from the valence-band top, the study from r²SCAN's energies, in HSE06's gap of 6.0 eV, has (+2/0) at 1.40 eV; (0/−1) at 3.90 eV; (−1/−2) at 5.05 eV. That puts (+2/0) 4.55 eV, (0/−1) 2.05 eV and (−1/−2) 0.90 eV below HSE06's conduction-band bottom.", "At a charge of +2, one S atom nearby moves 1.6 Å away from the site, and then has 4 O at 1.38 to 1.59 Å. At a charge of 0, its nearest S (at first 1.38 Å away) moves about 0.1 Å inwards. At a charge of −1, with one unpaired electron and 56% of the atoms' spin on one S, its nearest S (at first 1.38 Å away) moves about 0.1 Å inwards. At a charge of −2, its nearest S (at first 1.38 Å away) moves about 0.3 Å inwards.", "The defect's own relaxation in DD-RSH-CAM gained 0.81 eV at +2, 0.06 eV at +1, 0.05 eV at 0, 0.11 eV at −1 and 0.21 eV at −2.", "The following capture's numbers are only for information, and aren't settled, since one of its two states isn't counted as stable. At a charge of +2 the defect can capture an electron from the conduction-band bottom, which frees 4.98 eV. Its luminescence isn't settled, since the defect has no clear centre, which the size correction needs for a change of charge with the atoms held, so these numbers are only for information. The atoms then move, and give 4.30 eV to phonons, so the emission peaks at 0.68 eV. Of that relaxation, 0.56 eV is the correction for the cell's size, mostly for the ions' polarisation beyond it. The motion and its forces are only those within the cell. By the forces that set off that motion, the phonons' mean energy is 32 meV, and so the Huang–Rhys factor is 133. That makes the band 0.88 eV wide at half its height in the cold, and 1.18 eV at 300 K. The two states' parabolas cross 0.03 eV up, which is the classical barrier to capture without light. Any error in DD-RSH-CAM's gap passes into these energies. This capture is at the level (+2/+1), 3.42 eV above the valence-band top and 4.98 eV below the conduction-band bottom. That isn't among the levels above, since the state at a charge of +1 misses being stable by 0.27 eV where it comes nearest. In that state, with one unpaired electron and 86% of the atoms' spin on one S and two O, its nearest S (at first 1.38 Å away) moves about 0.05 Å inwards. The atoms' path between the two charges isn't known, so the phonons' energy, the Huang–Rhys factor and the barrier can't be trusted. By these energies so much of what the capture frees goes to phonons that it would hardly give light, so its peak and width are only for information. This hybrid's light wasn't checked against measurement.", "Where this defect's charge is +2, an atom has left its site, or a carrier lies some way off, so the defect has no clear centre. The size correction's point charge is then put at whichever of several places, among the defect's parts, makes the correction largest. One point charge describes so extended a defect only roughly, so that energy and its levels are less sure.", "The levels on the other sites are only for information, and are from r²SCAN's energies in the first supercell, counted from HSE06's valence-band top. On O13 it costs 0.48 eV more in mid-gap, and has (+2/0) at 1.92 eV; (0/−2) at 3.63 eV. On O21 it costs 0.49 eV more in mid-gap, and has (+2/0) at 1.93 eV; (0/−1) at 4.07 eV; (−1/−2) at 4.41 eV. Another site is within 0.1 eV of the cheapest somewhere in the gap, and its donor, acceptor and deepest levels may differ from the reported site's by over 0.25 eV, so the real crystal may have both sites' levels.", "In the study in r²SCAN, the last hole at a charge of +2 is bound hardly more deeply, if at all, than one that traps itself in the perfect crystal, which gains 1.37 eV with its self-interaction avoided. So it may belong or pass to the host, and that charge may not be stable. In the study in r²SCAN, the last electron at a charge of −1 and −2 is bound hardly more deeply, if at all, than one that traps itself in the perfect crystal, which gains 2.13 eV with its self-interaction avoided. So it may belong or pass to the host, and those charges may not be stable. In our tests on nine oxides of Zn, Cd or main-group metals, DD-RSH-CAM's gap was always wider than the measured one, by 0.7 eV on average. So this gap may be too wide, and levels may lie nearer one edge or both than is given.", "At +2 the search also started with the cation that has lost its O bonded to another anion nearby. Where that left a charge with several likely forms, r²SCAN relaxed each, and chose among them. At +2 the hybrid was also run on a form or spin that lay a little higher, and took the lower by its own energies. A lower form that none of the starts leads to isn't ruled out.", "The remaining notes are on the crystal's structure and ground state.", "The ground state's band edges weren't searched for again with spin–orbit coupling, so its gap with that may be too wide.", "Without spin–orbit coupling, a wide gap in r²SCAN of an oxide of Bi is typically within about 10% of the measured edge of absorption."]}, "run_times": {"this_property": ["Our DFT code, r²SCAN DFPT permittivity and Born charges with their ground state (58 atoms, 16 k-points, further k-points of its own for the field's response): 54 s on 16 vCPUs (AMD EPYC).", "Our DFT code, RPA@r²SCAN dielectric matrix at one q-point with its ground state (58 atoms, 2 k-points, 3,267 empty bands, 100 eV screening cutoff): 5.4 min on 16 vCPUs (AMD EPYC).", "Our DFT code, DD-RSH-CAM single point (58 atoms, 8 k-points): 5.7 min on 32 vCPUs (AMD EPYC).", "Our DFT code, DD-RSH-CAM's screened stand-in single point with band energies (58 atoms, 8 k-points, bands at 4 k-points): 8.1 min on 32 vCPUs (AMD EPYC).", "Our DFT code, r²SCAN single point, 2 runs (58 atoms): 15 s (16 k-points) and 37 s (60 k-points) on 16 vCPUs (AMD EPYC).", "Our DFT code, HSE06 single point with band energies (58 atoms, 8 k-points, bands at 4 k-points): 5.1 min on 32 vCPUs (AMD EPYC).", "Our DFT code, r²SCAN single point with band energies (58 atoms, 30 k-points, bands at 4 k-points): 27 s on 16 vCPUs (AMD EPYC).", "Our DFT code, r²SCAN DFPT Γ-point phonons, permittivity and Born charges with their ground state (58 atoms, 16 k-points, further k-points of its own for the field's response): 5.3 min on 16 vCPUs (AMD EPYC).", "pydefect, finite-size charge corrections, 70 runs: 2 to 5 s each on 4 vCPUs, summing to 3.5 min.", "Its runs, timed or not, include those on the perfect crystal, and the semilocal search for the defect's structures."]}}